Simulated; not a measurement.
{"formula": "BaSr2CaTe4", "space_group": "P2/m", "property": "lattice thermal conductivity", "of": {"temperature_K": 600}, "method": {"name": "the phonons' Boltzmann equation with three-phonon, four-phonon and isotope scattering, and wave-like tunnelling between branches, on forces from r²SCAN+rVV10", "program": "The DFT code, phono3py 4.13 and FourPhonon 1.3, with our own scripts for the force constants", "known_error": "In our test of r²SCAN near 300 K on 44 crystals that are bonded in three dimensions, it lay typically 13% above single crystals' measured values and 50% above polycrystals', and one in ten was off by a factor of 2."}, "notes": ["Ba and Sr are ordered here on sites with like surroundings, over which a real sample may mix them at random. The conductivity is the ordered model's. Scattering by disorder is left out, so the disordered alloy's may be several times lower, above all where it mixes unlike masses.", "The conductivity is a mean over directions, for the perfect lattice as it is at 0 K, whether or not that survives to this temperature.", "The force constants were fitted to the forces in 178 randomly displaced supercells, with Born charges found by perturbation theory with r²SCAN.", "The strongest bonds set the cubic forces' share, which says little of a loosely held atom.", "The carriers' medians are weighted by the heat that each mode carries, and that of the free path needn't be the product of the other two. These medians follow whichever modes still carry the heat, so more scattering can raise them.", "Branches are counted from the lowest at each wavevector.", "The phonons' mesh has 1,377 wavevectors, and a listed mode's share of the heat is that of all its equivalent wavevectors together. The modes nearest Γ also stand for the longer waves that the mesh misses, so their shares, and those of the lowest frequencies, depend on the mesh. The four-phonon rates are sampled at random, so the lifetime and share of a mode that is scattered mostly that way can be far off.", "Tunnelling between branches is in the conductivity, and is left out of the shares of the heat and of the medians.", "An element's sites are numbered in the order in which the structure lists them.", "Wavevectors q are in the reciprocal axes of the conventional cell.", "The values leave out spin–orbit coupling.", "The remaining notes are on the crystal's structure and ground state.", "The gap in r²SCAN+rVV10 is typically 20 to 30% too narrow, by our tests.", "With spin–orbit coupling a gap in r²SCAN+rVV10 is usually too narrow, so it needn't be nearer the real one than the gap without."], "structure": {"cell": {"a": 8.187, "b": 4.727, "c": 8.194, "beta": 109.44}, "sites": [["Ba", "1a", 0, 0, 0], ["Sr", "1e", 0.5, 0.5, 0], ["Sr", "1g", 0.5, 0, 0.5], ["Ca", "1f", 0, 0.5, 0.5], ["Te", "2m", 0.2461, 0, 0.7374], ["Te", "2n", 0.2547, 0.5, 0.2632]], "relaxed_in": "r²SCAN+rVV10", "starting_structure": "a calculated one from the Alexandria database"}, "values": {"conductivity_W_per_m_K": 2.2, "conductivity_by_axis_W_per_m_K": {"a": 2.1, "b": 2.3, "c": 2.2}, "isotopically_pure_conductivity_W_per_m_K": 2.2, "conductivity_in_100_nm_grains_W_per_m_K": 1.7, "conductivity_by_axis_within_one_100_nm_grain_W_per_m_K": {"a": 1.6, "b": 1.8, "c": 1.6}, "frequency_below_which_heat_is_carried_in_100_nm_grains_cm-1": {"50%": 50, "90%": 90}, "percent_of_heat_by_the_lowest_three_branches_in_100_nm_grains": 59, "lattice_thermal_diffusivity_mm2_per_s": 2.0, "isochoric_heat_capacity_MJ_per_m3_K": 1.1, "heat_carriers": {"median_free_path_nm": 14, "median_speed_km_per_s": 1.7, "median_lifetime_ps": 7.2, "percent_of_heat_capacity_that_carries_half_the_heat": 3.5}, "frequency_below_which_heat_is_carried_cm-1": {"50%": 43, "90%": 86}, "percent_of_heat_by_frequency_cm-1": {"0 to 10": 6, "10 to 20": 16, "20 to 30": 11, "30 to 40": 13, "40 to 50": 15, "50 to 60": 13, "60 to 70": 7, "70 to 80": 5, "80 to 90": 7, "90 to 100": 3, "over 100": 4}, "percent_of_heat_by_branch": {"1": 35, "2": 18, "3": 16, "4": 5, "5": 4, "6": 2, "7 to 24": 20}, "modes_that_carry_the_most_heat": [{"branch": 1, "at": "q = (0, 1/17, 0)", "equivalent_wavevectors": 2, "frequency_cm-1": 7, "speed_km_per_s": 1.7, "lifetime_ps": 470, "percent_of_heat": 2.4}, {"branch": 1, "at": "q = (0, 1/17, 1/9)", "equivalent_wavevectors": 4, "frequency_cm-1": 11, "speed_km_per_s": 1.7, "lifetime_ps": 240, "percent_of_heat": 2.3}, {"branch": 1, "at": "q = (1/9, 1/17, 0)", "equivalent_wavevectors": 4, "frequency_cm-1": 11, "speed_km_per_s": 1.7, "lifetime_ps": 220, "percent_of_heat": 2.1}, {"branch": 2, "at": "q = (1/9, 0, −1/9)", "equivalent_wavevectors": 2, "frequency_cm-1": 10, "speed_km_per_s": 1.7, "lifetime_ps": 340, "percent_of_heat": 2.0}, {"branch": 1, "at": "q = (1/9, 0, −1/9)", "equivalent_wavevectors": 2, "frequency_cm-1": 10, "speed_km_per_s": 1.7, "lifetime_ps": 340, "percent_of_heat": 2.0}, {"branch": 3, "at": "q = (0, 0, 1/9)", "equivalent_wavevectors": 2, "frequency_cm-1": 17, "speed_km_per_s": 3.5, "lifetime_ps": 65, "percent_of_heat": 1.5}, {"branch": 3, "at": "q = (1/9, 0, 0)", "equivalent_wavevectors": 2, "frequency_cm-1": 16, "speed_km_per_s": 3.4, "lifetime_ps": 63, "percent_of_heat": 1.4}, {"branch": 1, "at": "q = (1/9, 1/17, 1/9)", "equivalent_wavevectors": 4, "frequency_cm-1": 15, "speed_km_per_s": 1.7, "lifetime_ps": 140, "percent_of_heat": 1.1}], "heat_capacity_weighted_anharmonic_linewidth_percent_of_frequency": 3.7, "that_linewidth_without_four_phonon_scattering_percent": 2.1, "cubic_forces_at_classical_thermal_displacements_percent_of_harmonic": 28, "four_phonon_percent_of_heat_carrying_phonons_scattering": 18, "tunnelling_percent_of_conductivity": 10}, "ground_state": {"method": "r²SCAN+rVV10", "program": "dft", "energy_above_hull_meV_per_atom": 29, "magnetic_order": "none"}, "notes_on_the_results": {"notes": ["The conductivity would be 26% higher without four-phonon scattering, and unchanged in the relaxation-time approximation.", "Our own correction for the longest sound waves, which phono3py's mesh samples poorly, gives 7% of the conductivity.", "The grains' walls are taken to scatter every phonon. The conductivity in grains includes 0.22 W/(m K) of tunnelling, which was calculated again with the walls' scattering added to the modes' widths. The values by axis within one grain include tunnelling.", "Tunnelling isn't calculated again for the mean values without four-phonon scattering and with one isotope of each element, but is held at 0.22 W/(m K).", "By the fitted force constants, the lowest optical mode at Γ is 48 cm⁻¹, with 62% of its kinetic energy on Te (41% on Te1 and 21% on Te2), 18% on Sr (11% on Sr1) and 16% on Ba; and the lowest mode of the waves that double the cell, at q = (1/2, 0, 1/2), is 34 cm⁻¹, moving the atoms mostly along b, with 51% of its kinetic energy on Te (51% on Te2), 31% on Ba and 18% on Sr (18% on Sr2). Under 40 cm⁻¹ the fit can be off by tens of cm⁻¹, and can hide a weak instability. A mode can be low because its atoms are heavy, so these shares needn't show which atom is held most loosely.", "A separate calculation of its harmonic spectrum, by frozen waves, found no imaginary mode at its own wavevectors."]}, "run_times": {"this_property": ["Drawing of randomly displaced supercells: 1 s on 4 vCPUs (AMD EPYC).", "r²SCAN+rVV10 single point, 116 runs: from 6 s (32 atoms, 2×2×2 k-mesh) to 24 s (40 atoms, 2×2×2 k-mesh) on 16 vCPUs (AMD EPYC), summing to 25 min.", "r²SCAN+rVV10 single point, 66 runs: from 18 s to 29 s (both of those: 24 atoms, 2×2×2 k-mesh) on 4 vCPUs (AMD EPYC), summing to 26 min.", "r²SCAN DFPT permittivity and Born charges with their ground state (8 atoms, 54 k-points, further k-points of its own for the field's response): 51 s on 16 vCPUs (AMD EPYC).", "phono3py and FourPhonon, phonon Boltzmann transport with three-phonon scattering and randomly sampled four-phonon processes, after a fit of force constants to given forces (8 atoms, 1,377 three-phonon q-points): 6.3 min on 16 vCPUs (AMD EPYC).", "Together these used 10 vCPU-hours."]}}